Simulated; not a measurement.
{"property": "migration barrier of a dopant or an impurity", "host": "LaAlO3", "host_structure": "rhombohedral", "guest": "Mo", "defect": "interstitial Mo", "charge": 2, "unpaired_electrons": 4, "choice_of_charge": "A rough first look in r²SCAN tried the charges +6, +5, +4, +3 and +2. This one was taken as the lowest of those over part of the gap. It needn't be the stable one at a given Fermi level.", "definition": "The highest point of the lowest path that was found on which the guest can travel without end in at least one direction, counted from the defect's lowest form (a form is a relaxed local minimum), at a fixed charge and spin. As for diffusion in equilibrium, the path needn't pass through that form, though a guest that starts there has to get out of it first. The guest may take a host atom's site while that atom stays beside it (within 3.3 Å for the lowest form, unless the path has a lower one, and about 4.7 Å on the way, or 0.3 Å more in the larger cell). It leaves out the energy to form the defect, and any trapping at others.", "method": "Plane-wave PAW DFT in our DFT code, on the host's r²SCAN lattice, with the supercell fixed and all atoms free. Forms were relaxed from many starts and joined by climbing-image elastic bands, in r²SCAN at 420 eV, in 80 sites with one mean-value k-point. The search then went on from its low forms and hops in 270 sites with the Γ point. In all it took 412 relaxations and 341 bands in r²SCAN. r²SCAN's barrier is from single points on the deciding structures, at 520 eV with one mean-value k-point. HSE06's adds to each of those the change from r²SCAN to HSE06 in the 80-site cell, where both relaxed the forms and the bands. HSE06 had no search of its own. The number of unpaired electrons was held, and a path on which it changes could be lower. A charged cell has a uniform background, and no correction, which would nearly cancel in a barrier. There is no zero-point, thermal, spin–orbit or added dispersion term.", "known_errors": "Against measured barriers of interstitials, r²SCAN missed 13 in covalent semiconductors, mostly silicon, by 0.11 eV on average (at worst 0.75 too low); 5 of H, Li and He in TiO₂, SnO₂ and In₂O₃ by 0.42 eV on average (at worst 1.15 too low); and 10 loosely measured ones, most in nitrides, by 0.43 eV on average (at worst 1.15 too low). HSE06 did about as well. None was of a halogen or in HfO₂, ZrO₂ or Al₂O₃, and a measured barrier can include trapping or be along a harder direction. The search can miss a lower form or path. A second one, with other random starts and twice the effort, moved 3 of 97 barriers by over 0.1 eV. VASP, on the same structures, came within 0.02 eV of 18 r²SCAN barriers of closed-shell defects in hosts with a gap, on average, and 0.11 at worst.", "doubts": ["Some of these results are doubtful; see the notes after them."], "migration_barrier_eV": {"r2SCAN": 2.16, "HSE06": 2.15}, "r2SCAN_barrier_is_for_travel": "in all three dimensions, to within about 0.05 eV", "directions": {"about": "These are r²SCAN's as relaxed, and those by extent count from form A. Directions and planes are in the conventional cell, and stand for their equivalents, which together may span more dimensions than one path does. All but the lowest had a lighter search, and so are upper bounds.", "r2SCAN_barriers_by_extent_of_travel_eV": {"along [1 2 -1]": 2.16, "in all three dimensions": 2.16}}, "path": {"about": "Structures and energies here are r²SCAN's as relaxed, before the final single points, and energies count from form A. A letter stands for all of a form's copies by symmetry, and a hop may be taken either way. Up to five of the lowest forms are listed, with those on the path. Other atoms than those named may lie well off their sites.", "forms": {"A": {"r2SCAN_energy_eV": 0.0, "is": "Mo between the sites. Nearest to the guest are 4 O at 2.03 Å."}, "B": {"r2SCAN_energy_eV": 1.21, "is": "Mo on a site of Al, with a displaced Al atom 2.8 Å from it. Nearest to the guest are 6 O at 2.01 to 2.08 Å."}, "C": {"r2SCAN_energy_eV": 1.27, "is": "Mo on a site of Al, with a displaced Al atom 2.8 Å from it. Nearest to the guest are 6 O at 2.01 to 2.08 Å."}, "D": {"r2SCAN_energy_eV": 1.27, "is": "Mo on a site of Al, with a displaced Al atom 2.8 Å from it. Nearest to the guest are 6 O at 2.01 to 2.08 Å."}, "E": {"r2SCAN_energy_eV": 1.29, "is": "Mo on a site of Al, with a displaced Al atom 2.9 Å from it. Nearest to the guest are 6 O at 2.01 to 2.08 Å."}}, "hops": [{"hop": 1, "between": ["A", "A"], "largest_moves": "Mo by 2.7 Å", "r2SCAN_energies_along_it_eV": [0.0, 0.05, 0.06, 1.43, 2.16, 1.79, 0.06, 0.05, 0.0], "is_the_highest": true, "its_moments_or_occupations_change_on_the_way": true}], "a_sequence_of_hops_that_repeats": [1], "at_the_highest_saddle": "Nearest to the guest are 5 O at 1.98 to 2.19 Å and 1 La at 2.39 Å."}, "other_spins_with_energies_over_this_lowest_form": [{"unpaired_electrons": 2, "lowest_form_eV": {"r2SCAN": 0.07, "HSE06": 0.08}, "top_of_its_path_eV": {"r2SCAN": 0.89, "HSE06": 0.89}}, {"unpaired_electrons": 0, "is_a_closed_shell": true, "lowest_form_eV": {"r2SCAN_in_the_smaller_cell": 0.34}, "top_of_its_path_eV": {"r2SCAN_in_the_smaller_cell": 1.03}}], "r2SCAN_as_relaxed_by_sites_in_the_supercell_eV": {"80": 2.41, "270": 2.16, "80, for the larger cell's form and saddle": 2.43}, "structures": {"about": "The cells are the host's r²SCAN ones. The atoms are those within 4.5 Å of the guest, in Å from it, as r²SCAN relaxed them. The saddle needn't lie beside the lowest form.", "space_group": "R-3c (167)", "conventional_cell_ang": [[5.368, 0.0, 0.0], [-2.684, 4.649, 0.0], [0.0, 0.0, 13.11]], "supercell_ang": [[-8.052, -4.649, 13.11], [-8.052, 4.649, -13.11], [0.0, -9.297, -13.11]], "lowest_form": ["Mo 0.00 0.00 0.00", "O 0.09 1.61 1.23", "O -0.09 -1.61 -1.24", "O -1.53 -0.78 1.09", "O 1.53 0.78 -1.09", "La 1.80 -1.07 1.47", "La -1.80 1.07 -1.47", "Al 1.39 -0.81 -2.27", "Al -1.39 0.81 2.27", "Al -1.40 -2.42 0.00", "Al 1.40 2.42 0.00", "O 0.11 -2.95 1.11", "O -0.11 2.95 -1.11", "O 0.06 0.17 -3.27", "O -0.06 -0.17 3.27", "O 2.61 -1.70 -1.07", "O -2.61 1.70 1.07", "O -2.78 -1.68 -1.11", "O 2.78 1.68 1.11", "La -1.34 -2.34 3.29", "La 1.34 2.34 -3.29", "O 1.25 -2.27 -3.38", "La 1.34 -3.89 -1.09", "O -1.25 2.27 3.38", "La -1.35 3.89 1.09", "O -1.26 -3.95 -1.02", "O -2.68 -0.07 -3.31", "O 2.68 0.07 3.31", "O 1.26 3.95 1.02", "O 4.07 -0.75 1.06", "O 2.78 -0.08 -3.24", "O -4.07 0.75 -1.06", "O -2.78 0.08 3.24", "La -1.36 -2.33 -3.31", "O -2.60 -3.19 1.15", "La 1.36 2.33 3.32", "O 2.60 3.20 -1.15", "La 4.07 0.77 -1.10", "La -4.07 -0.77 1.10", "O 1.51 -2.41 3.40", "O -1.51 2.41 -3.40", "O 2.84 -3.19 1.20", "O -2.84 3.20 -1.20"], "highest_saddle": ["Mo 0.00 0.00 0.00", "O 1.93 -0.36 -0.20", "O -0.01 2.05 -0.16", "O 0.04 0.52 2.00", "O -0.07 -2.19 0.03", "O -0.03 -0.67 -2.09", "La -2.36 -0.26 -0.20", "Al 1.44 1.67 1.17", "Al 1.40 -1.84 -1.29", "La 1.32 -1.78 2.18", "La 1.31 1.48 -2.40", "O -1.75 -1.68 2.07", "O -1.75 1.40 -2.28", "Al -1.51 -0.17 3.15", "Al -1.51 2.92 -1.22", "O 2.60 2.40 0.02", "O 2.65 0.87 2.21", "O -2.85 0.75 2.11", "Al -1.48 -3.21 1.01", "O -2.90 2.25 -0.06", "Al -1.48 -0.11 -3.37", "O 2.62 -1.20 -2.50", "O 2.58 -2.81 -0.26", "O 0.99 3.05 2.14", "O -2.90 -1.08 -2.39", "La -1.53 2.96 2.09", "O -2.95 -2.60 -0.19", "O 0.93 -3.26 -2.31", "La 4.14 -0.12 -0.10", "La -1.51 -3.27 -2.31", "O -0.13 3.58 -2.36", "O -0.17 -1.06 4.18", "O -0.11 -3.87 2.14", "O -0.16 0.77 -4.40", "O -4.49 -0.14 -0.08"]}, "notes_on_the_results": {"doubts": ["If the spin changes on the way, to 2 unpaired electrons, the barrier in r²SCAN could be as low as 0.89 eV. The crossing between the spins wasn't calculated.", "If the spin changes on the way, to 2 unpaired electrons, the barrier in HSE06 could be as low as 0.89 eV. The crossing between the spins wasn't calculated.", "If the spin changes on the way, to 0 unpaired electrons, the barrier in r²SCAN in the smaller cell could be as low as 1.03 eV. The crossing between the spins wasn't calculated.", "In r²SCAN, in the smaller cell, this record's own spin lies at only 1.24 eV at the highest saddle of the path with 0 unpaired electrons. So the search may have missed a lower path that needs no change of spin, though that path wasn't followed in this spin, and could be higher elsewhere."]}, "warnings_in_any_run_including_those_set_aside": {"cutoff_below_recommended": "The cutoff of 420 eV is below the recommended 500 eV.", "changed_orbitals": "An atom's p, d or f electrons moved to other orbitals or atoms between two SCF runs.", "changed_spin": "The magnetic moment of an atom or the cell changed by 0.5 Bohr magnetons between two SCF runs.", "neb_electronic_states": "The barrier may be based on energies from two different electronic states.", "barrier_in_doubt": "The path is highest at an end point, so it has no barrier, to the accuracy of force_tolerance.", "neb_end_point": "The first end point is at least 0.032 eV higher than another geometry on the same side of the energy maximum, so the barrier from this end point is underestimated."}, "run_times": ["a first look at one charge, with several r²SCAN relaxations side by side, in our DFT code (81 atoms): 459 s on 16 vCPUs (AMD EPYC).", "a stretch of the search, which is many r²SCAN relaxations and elastic bands, in our DFT code, 23 runs (81 to 271 atoms): 1,369 to 8,342 s each on 16 vCPUs (AMD EPYC).", "a stretch of the search, which is many r²SCAN relaxations and elastic bands, in our DFT code, 6 runs (81 to 271 atoms): 2,629 to 6,921 s each on 32 vCPUs (AMD EPYC).", "r²SCAN single point, in our DFT code, 12 runs (81 atoms): 12 to 31 s each on 16 vCPUs (AMD EPYC).", "r²SCAN single point, at the higher cutoff and on the finer mesh, in our DFT code, 9 runs (271 atoms): 152 to 256 s each on 16 vCPUs (AMD EPYC).", "relaxations in r²SCAN and then in HSE06, in our DFT code, 2 runs (81 atoms): 167 to 217 s each on 16 vCPUs (AMD EPYC).", "elastic bands in r²SCAN and then in HSE06, with their ends' relaxations, in our DFT code, 7 runs (81 atoms): 993 to 3,112 s each on 16 vCPUs (AMD EPYC, Intel Xeon).", "HSE06 single point, in our DFT code, 2 runs (81 atoms): 99 to 106 s each on 16 vCPUs (AMD EPYC)."]}